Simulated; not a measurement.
{"fragment": "CCN", "formula": "C2N", "face": "NiAl(110)", "about": "Part of a survey of atoms and small clusters of C, B, Si and P, some with N or O, which a precursor or co-reactant might leave in the thermal atomic layer deposition of NiAl on itself. The slab was cut from the crystal at rev-vdW-DF2's lattice (a = 2.881 Å), and is 6.2 Å thick, with its lowest 50% of atoms held and Al and Ni outermost. In rev-vdW-DF2 it had the lowest surface energy of 8 endings of 5 low-index faces that aren't polar, each in its smallest cell, at chemical potentials midway between those of the film's equilibria with its two neighbouring solids. In rev-vdW-DF2's tests of this slab with Cl, CO and an adatom, a finer k-mesh than the energies' moved an energy of adsorption by up to 0.02 eV (1.2%), a wider cell (where the site was the same) by 0.01 eV (1.1%), and more held layers by 0.04 eV (2.9%), where the percentages are of those energies' mean size.", "method": "Plane-wave PAW DFT. rev-vdW-DF2 made the structures and vibrations, from starts that learned potentials proposed, and r²SCAN+rVV10, optB88-vdW and RPBE are single points on those structures. optB88-vdW is close kin to rev-vdW-DF2, so their agreement shows little, and RPBE has no dispersion, so it binds large fragments too weakly. A star marks what is adsorbed. Each fragment is alone in its cell on a clean face, where a film that grows is crowded and rough. Energies are electronic, with no zero-point energy unless they say so. The slab is Al32Ni32, with its lowest 32 atoms held, in a cell of 0.94 nm² by 22.5 Å, with a dipole correction. Its k-mesh is 2×2 shifted for structures and 3×3 for energies, which are extrapolated from a Gaussian smearing of 0.2 eV. Each energy had a search for lower electronic states. rev-vdW-DF2's also tested for a magnet, and the other methods have spin only where it found one. Free molecules and solids were relaxed in rev-vdW-DF2 too, in cells and meshes of their own, and each method has one cutoff for them and the slab. Atoms count as bonded within 1.22 times the sum of their covalent radii plus 0.1 Å, and hollows of different stacking aren't told apart. Wavenumbers are with the slab held still, so by the reduced mass the stretch of a bond to one of its atoms is too low, by up to about half where that atom is much the lighter.", "search": "The learned potential PET-MAD relaxed 112 starts, which were made by docking it at random sites. It then tried 64 changes to the lowest. Another learned potential relaxed 144 more starts. DFT relaxed 5 of the proposed structures.", "known_errors": ["Against 9 binding energies of H, O and small molecules on Ru, Rh and Ir, derived from measurements, the mean absolute error was 0.33 eV (29% of the mean size) in rev-vdW-DF2, 0.49 (43%) in r²SCAN+rVV10, 0.33 (29%) in optB88-vdW and 0.29 (25%) in RPBE. In rev-vdW-DF2, all of them were too strong. RPBE's error is mostly that of NH₃ and two alkanes, which it binds too weakly or not at all. In rev-vdW-DF2, 7 differences between them of over 0.2 eV (0.61 on average) were 25% off, and 100% had the right sign. So rev-vdW-DF2 missed our pass mark (0.2 eV and 25%, with differences under 50% off and 85% right in sign). Trends between faces are barely tested. No measured case had a halogen, a precursor or a large ligand, or was on Mo or a compound.", "No measured case had B, Si, P, a bare cluster or a C–C scission, and the error in an energy of formation grows with each atom.", "A random 75 early fragments were searched again, about three times as hard and from another seed. In rev-vdW-DF2 that found a state over 0.1 eV lower (3% of a mean formation energy) in 6 of them, by at most 0.8 eV. The larger ones among them had had about 50 to 65 starts on PET-MAD, where later ones have 112."], "formation_energy_eV": {"reaction": "2 CH4(g) + NH3(g) → CCN* + 5.5 H2(g)", "rev-vdW-DF2": 4.45, "r²SCAN+rVV10": 4.93, "optB88-vdW": 4.3, "RPBE": 5.02, "range": "0.72 eV, 15% of their mean size (0.63 eV without RPBE)", "signs": "agree"}, "in_rev-vdW-DF2": {"bonded": "C to 2 Al and 2 Ni", "bonds_to_the_slab_Å": {"C1–Ni(s)": [1.97, 1.97], "C1–Al(s)": [2.13, 2.13]}, "own_bonds_Å": {"C1–C2": 1.41, "C2–N3": 1.18}, "bader_charge_e": -1.55, "bader_charges_e": {"C1": -1.23, "C2": 0.78, "N3": -1.1}, "work_function_eV": {"clean": 4.89, "with_it": 6.02}, "d_band_centre_of_the_bonded_atoms_when_clean_eV": -1.53, "largest_move_of_a_slab_atom_Å": 0.33, "wavenumbers_cm-1": "63 65 250 318 391 514 603 1037 2114", "poses_and_their_eV_above_it_on_the_structures_mesh": [["C to 2 Al and 2 Ni", 0.0], ["C to 2 Al and 1 Ni; C to 1 Al and 1 Ni; N to 1 Al and 1 Ni", 0.29], ["C to 1 Al and 2 Ni; C to 1 Al; N to 1 Al", 0.3], ["C to 2 Al and 2 Ni; C to 1 Al and 1 Ni; N to 1 Al", 0.3], ["C to 2 Al and 2 Ni", 0.35]], "structure_Å": "C1 0.00 0.00 0.88; C2 0.00 0.00 2.29; N3 0.00 0.00 3.47; Al(s) -1.60 1.13 0.03; Al(s) 1.59 -1.13 0.03; Ni(s) 1.00 1.42 -0.04; Ni(s) -1.00 -1.42 -0.04"}, "run_times": ["a search for a fragment's poses with the learned potential PET-MAD (67 atoms): 267 s on 16 vCPUs (Intel Xeon).", "relaxations with a learned potential, and not DFT (67 atoms): 18 s on one shared H100.", "rev-vdW-DF2 relaxation of a slab, 6 runs (64 to 67 atoms): 23 to 100 s each on 16 vCPUs (AMD EPYC, Intel Xeon).", "rev-vdW-DF2 single point on a slab, with a search for lower electronic states, 3 runs (64 to 67 atoms): 11 to 636 s each on 16 vCPUs (AMD EPYC, Intel Xeon).", "r²SCAN+rVV10 single point on a slab, with a search for lower electronic states, 2 runs (64 to 67 atoms): 71 to 119 s each on 16 vCPUs (AMD EPYC).", "optB88-vdW single point on a slab, with a search for lower electronic states, 2 runs (64 to 67 atoms): 18 to 108 s each on 16 vCPUs (AMD EPYC, Intel Xeon).", "RPBE single point on a slab, with a search for lower electronic states, 2 runs (64 to 67 atoms): 17 to 32 s each on 16 vCPUs (AMD EPYC, Intel Xeon).", "rev-vdW-DF2 force constants of an adsorbate by finite differences in the DFT code (67 atoms): 466 s on 16 vCPUs (Intel Xeon)."]}